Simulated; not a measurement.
{"formula": "Y2Ti2O7", "space_group": "Fd-3m", "property": "the band gap as a Kohn–Sham gap plus an explicit derivative discontinuity", "method": {"name": "the GLLB-SC potential, starting from the crystal as relaxed in r²SCAN", "program": "GPAW 26.7.0", "run_in": "GLLB-SC", "in_general": "Kuisma and colleagues' potential (2010) models exact exchange, and jumps when an electron is added. It runs self-consistently on the ground state's structure, in any antiferromagnetic order, without spin–orbit coupling. Against measured gaps (Tran and Blaha's list, 2017), at measured cells, ours err by 0.35 eV without bias for 29 common s–p semiconductors. They average 0.8 eV too high for 19 wide-gap insulators, and 0.9 too low for four copper(I) compounds. GPAW gives the levels and the discontinuity, and our own scripts find the band edges. Any check in JDFTx uses pseudopotentials from an atomic solver of our own, since it can't read GPAW's files."}, "structure": {"origin_choice": 2, "cell": {"a": 10.095}, "sites": [["Y", "16c", 0, 0, 0], ["Ti", "16d", 0.5, 0.5, 0.5], ["O", "8a", 0.125, 0.125, 0.125], ["O", "48f", 0.4204, 0.125, 0.125]], "relaxed_in": "r²SCAN", "starting_structure": "a measured one from the Crystallography Open Database"}, "values": {"band_gap_in_GLLB-SC_in_eV": 5.09, "excess_of_the_least_direct_gap_over_the_band_gap_in_GLLB-SC_in_eV": 0}, "notes_on_the_results": {"notes": ["Band gap in GLLB-SC, by GPAW, on the structure that r²SCAN gave: 5.09 eV, direct, at Γ.", "The Kohn–Sham levels lie 4.10 eV apart, and the derivative discontinuity raises the empty ones by 0.99 eV.", "Band gap in r²SCAN itself, by our DFT code in the ground state: 3.28 eV, indirect, from X to Γ."]}, "run_times": {"this_calculation": ["GPAW, GLLB-SC ground state and band-edge search (22 atoms, 4×4×4 k-mesh): 13 min on 16 vCPUs (Intel Xeon)."]}}